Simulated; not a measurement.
{"formula": "Ca3MgSe4", "space_group": "P4/mmm", "property": "effective masses", "method": {"name": "r²SCAN+rVV10 without spin–orbit coupling or phonons, as the bare bands' conductivity masses, averaged over each edge's carriers at 300 K", "program": "The DFT code and BoltzTraP2 26.3.1", "known_error": "In our tests against HSE06 with spin–orbit coupling, r²SCAN's mean masses were 8% off for the electrons of 12 semiconductors and 13% off for the holes of nine, which were mostly too light."}, "notes": ["A carrier's mass is the harmonic mean over directions.", "The distance to the next band is the least at one k-point, among the states within 0.1 eV of the edge.", "Spin–orbit coupling splits a degenerate valence top, and can make the holes' density-of-states mass lighter.", "The remaining notes are on the crystal's structure and ground state.", "The gap in r²SCAN+rVV10 is typically 20 to 30% too narrow, by our tests."], "structure": {"cell": {"a": 4.118, "c": 11.569}, "sites": [["Ca", "1a", 0, 0, 0], ["Ca", "2h", 0.5, 0.5, 0.2546], ["Mg", "1b", 0, 0, 0.5], ["Se", "1c", 0.5, 0.5, 0], ["Se", "1d", 0.5, 0.5, 0.5], ["Se", "2g", 0, 0, 0.2596]], "relaxed_in": "r²SCAN+rVV10", "starting_structure": "a calculated one, made by putting other elements into a structure from the Materials Project or the Crystallography Open Database and relaxing it with the learned potential PET-OMat"}, "values": {"electron_mass_mₑ": 0.43, "electron_masses_by_direction_mₑ": {"in the ab plane": 0.29, "along c": 11}, "electron_density_of_states_mass_mₑ": 0.73, "effective_density_of_conduction_states_at_300_K_per_cm3": 1.6e+19, "conduction_bottom_at": "Γ", "distance_to_the_next_conduction_band_eV": 0.49, "hole_mass_mₑ": 0.81, "hole_masses_by_direction_mₑ": {"in the ab plane": 0.76, "along c": 0.93}, "hole_density_of_states_mass_mₑ": 1.3, "effective_density_of_valence_states_at_300_K_per_cm3": 3.5e+19, "valence_top_at": "Γ", "distance_to_the_next_valence_band_eV": 0.0}, "ground_state": {"method": "r²SCAN+rVV10", "program": "dft", "energy_above_hull_meV_per_atom": 34, "magnetic_order": "none"}, "notes_on_the_results": {"notes": ["Two bands meet at the valence top."]}, "run_times": {"this_property": ["r²SCAN+rVV10 single point with band energies (8 atoms, 50 k-points, bands at 40 k-points): 12 s on 4 vCPUs (AMD EPYC).", "r²SCAN+rVV10 single point with band energies, 5 runs (8 atoms, 50 k-points): from 9 s (bands at 127 k-points) to 14 s (bands at 320 k-points) on 16 vCPUs (AMD EPYC), summing to 57 s.", "BoltzTraP2, band interpolation and Boltzmann transport (8 atoms, 6 bands, 438 irreducible k-points): 10 s on 4 vCPUs (AMD EPYC).", "Together these used 17 vCPU-minutes."]}}